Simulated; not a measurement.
{"formula": "C9H11BrN2O3", "space_group": "P-1", "property": "Bader charges", "method": {"name": "r²SCAN+rVV10, with Bader's analysis of the density", "program": "our DFT code", "known_error": "In our tests on over 100 crystals, our DFT code's and VASP's mean charges of an element differed by 0.01 e in the median, and by about 0.3 e at most, in perchlorates, where our DFT code's match a calculation with all the electrons."}, "notes": ["Sites are numbered by element in the order of the structure's list, and are given only where an element's atoms differ by 0.05 e or more.", "A Bader charge is not an oxidation state: in a salt it's usually smaller, and in an alloy it also counts how the atoms share the space.", "Our own script averages the atoms' charges, and gives any maximum of the density on a bond between two like atoms of a non-metal or metalloid to those atoms.", "The remaining notes are on the crystal's structure and ground state.", "In a crystal of molecules, the gap in r²SCAN+rVV10 was typically 35 to 45% narrower than by G₀W₀ in our tests."], "structure": {"cell": {"a": 7.738, "b": 7.735, "c": 9.165, "alpha": 102.03, "beta": 97.97, "gamma": 108}, "sites": [["C", "2i", 0.0039, 0.3652, 0.2095], ["C", "2i", 0.149, 0.907, 0.2515], ["C", "2i", 0.1711, 0.6072, 0.8574], ["C", "2i", 0.217, 0.9811, 0.5348], ["C", "2i", 0.2572, 0.5107, 0.7412], ["C", "2i", 0.3544, 0.1124, 0.6547], ["C", "2i", 0.4113, 0.1819, 0.4376], ["C", "2i", 0.4779, 0.239, 0.595], ["C", "2i", 0.4839, 0.2672, 0.3212], ["H", "2i", 0.083, 0.7649, 0.261], ["H", "2i", 0.0427, 0.9579, 0.2048], ["H", "2i", 0.1015, 0.859, 0.5343], ["H", "2i", 0.1388, 0.5241, 0.9399], ["H", "2i", 0.155, 0.3793, 0.6669], ["H", "2i", 0.1883, 0.2601, 0.1509], ["H", "2i", 0.2437, 0.9048, 0.1746], ["H", "2i", 0.2714, 0.7446, 0.924], ["H", "2i", 0.257, 0.5994, 0.5379], ["H", "2i", 0.368, 0.4777, 0.8033], ["H", "2i", 0.4029, 0.6385, 0.3419], ["O", "2i", 0.0686, 0.2742, 0.1043], ["O", "2i", 0.0795, 0.4221, 0.3453], ["O", "2i", 0.3844, 0.2418, 0.1931], ["N", "2i", 0.2524, 0.0251, 0.4032], ["N", "2i", 0.3358, 0.6239, 0.643], ["Br", "2i", 0.3686, 0.1262, 0.863]], "relaxed_in": "r²SCAN+rVV10", "starting_structure": "a measured one from the Crystallography Open Database"}, "values": {"mean_charges_e": {"C": 0.52, "H": 0.16, "O": -1.25, "N": -1.3, "Br": -0.04}, "charges_of_unlike_sites_e": {"C1": 1.66, "C2": 0.34, "C3": -0.01, "C4": 0.43, "C5": 0.4, "C6": -0.09, "C7": 0.41, "C8": -0.01, "C9": 1.51, "H1": 0.04, "H2": 0.07, "H3": 0.11, "H4": 0.06, "H5": 0.04, "H6": 0.66, "H7": 0.08, "H8": 0.07, "H9": 0.49, "H10": 0.07, "H11": 0.09}, "mean_basin_volumes_Å3": {"C": 8.3, "H": 5.5, "O": 17.4, "N": 12.1, "Br": 34.5}}, "ground_state": {"method": "r²SCAN+rVV10", "program": "our DFT code", "energy_above_hull_meV_per_atom": 230, "magnetic_order": "none"}, "notes_on_the_results": {"notes": ["The remaining notes are on the crystal's structure and ground state.", "Its volume ends 6% smaller than in the measured structure from which it began. The calculation leaves out thermal and zero-point expansion."]}, "run_times": {"this_property": ["Our DFT code, r²SCAN+rVV10 single point with Bader charges (52 atoms, 80 k-points): 36 s on 16 vCPUs (AMD EPYC)."]}}